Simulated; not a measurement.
{"material": "amorphous Si₅₄Ge₂₂Ti₁₆B₈ oxide", "family": "silicate glasses and oxynitrides", "design": {"base": "Si", "second": "Ti", "second_percent": 16, "third": "B", "third_percent": 8, "fourth": "Ge", "fourth_percent": 22, "nitrogen": 0}, "nominal_atomic_percent": {"B": 2.7, "Ge": 7.43, "O": 66.22, "Si": 18.24, "Ti": 5.41}, "method": "One cell of this glass, which learned potentials quenched from the melt and DFT then relaxed. One cell's values scatter about the glass's. Springs kept the hot anions from pairing. So fast a quench leaves more disorder than a real glass has, and the composition may really crystallise or unmix. VASP then calculated the cells in r²SCAN+rVV10 at one k-point, without spin. A learned potential proposes how the ions follow a strain or a field, and directions in which it slides are pinned. That can leave one cell's modulus a fifth too high. The moduli are Voigt's averages, an upper bound. Neighbours are counted within 1.32 times the cation's usual distance to its three nearest anions, and their means are over the cations. The mean bond length averages each kind of bond's median. The formation energy is from the elements' crystals and molecules, with no correction. The electrons' responses are plain r²SCAN's. The spectrum is of independent electrons on a finer mesh, with the empty bands raised by HSE06's shift. Tauc's line is fitted where α is 30,000 to 200,000 per cm, and no gap is given where it ends well below the cells' lowest transitions. The index is at 633 nm, from ε∞ in a finite field, with that spectrum's dispersion.", "check_against_measurements": {"summary": "Against measurements on dense films and bulk glasses of oxides and oxynitrides, this method's mean error, and its root-mean-square error in a change, were: density 1% low and 5% (45 cases); Young's modulus 18% low and 21% (29 cases); index 1% high and 3% (34 cases); dielectric constant κ 3% low and 37% (76 cases); Tauc gap 13% low and 23% (31 cases, and 1 with no value). Over amorphous materials of all sorts, they were 1% high and 2% for 50 bond lengths, and 1% high and 13% for 53 coordination numbers. No formation energy or thermal conductivity was compared.", "properties": {"density": {"bar": "met", "least_change_taken_as_resolved": "12%"}, "Young's modulus": {"bar": "missed, with an error in a change of 21% (23% among films), against a bar of 11% and 64% for predicting no change", "least_change_taken_as_resolved": "26%"}, "refractive index": {"bar": "missed, with an error in a change of 4.1% among films, against a bar of 3.5% and 19% for predicting no change", "least_change_taken_as_resolved": "7%"}, "dielectric constant κ": {"bar": "missed, with an error in a change of 37% (45% among films), against a bar of 15% and 90% for predicting no change", "least_change_taken_as_resolved": "57%"}, "Tauc gap": {"bar": "missed, with an error in a change of 23%, against a bar of 9% and 39% for predicting no change", "least_change_taken_as_resolved": "26%"}, "mean bond length": {"bar": "missed, with an error in a change of 2.7% among films, against a bar of 2% and 22% for predicting no change", "least_change_taken_as_resolved": "4%"}, "mean coordination number": {"bar": "missed, with an error in a change of 13% (15% among films), against a bar of 10% and 69% for predicting no change", "least_change_taken_as_resolved": "17%"}}}, "atoms_in_the_cell": {"B": 2, "Ge": 7, "O": 65, "Si": 18, "Ti": 6}, "density_g_per_cm3": 2.562, "youngs_modulus_gpa": 52.654, "mean_coordination": 4.0, "mean_bond_length_angstrom": 1.675, "formation_energy_ev_per_atom": -2.708, "static_dielectric_constant": 5.125, "refractive_index": 1.582, "tauc_gap_ev": 3.987, "bulk_modulus_gpa": 33.153, "shear_modulus_gpa": 21.312, "electronic_dielectric_constant": 2.451, "hse06_gap_between_levels_at_gamma_ev": 3.617, "failures": [], "structure_from_the_learned_potential": {"cubic_cell_side_angstrom": 11.51, "positions_angstrom": {"B": [[10.481, 8.68, 4.744], [1.409, 5.157, 2.549]], "Ge": [[9.778, 1.463, 9.407], [3.608, 7.5, 4.11], [7.345, 2.036, 11.457], [6.337, 3.917, 7.183], [5.258, 9.057, 7.874], [2.843, 3.575, 9.394], [8.112, 8.2, 9.836]], "O": [[2.036, 3.535, 5.481], [5.461, 4.024, 5.675], [8.028, 4.197, 6.863], [2.885, 8.762, 5.054], [0.333, 1.165, 6.036], [6.69, 3.625, 11.383], [2.58, 4.508, 2.782], [8.205, 9.077, 8.313], [0.547, 6.369, 10.461], [9.865, 9.163, 3.636], [5.258, 8.07, 3.959], [0.59, 5.666, 6.174], [7.513, 4.017, 4.041], [10.204, 9.174, 6.055], [10.649, 10.438, 8.132], [2.036, 11.302, 10.565], [0.67, 9.154, 11.077], [11.422, 7.718, 4.655], [6.268, 2.279, 7.849], [3.249, 1.002, 4.75], [1.039, 5.551, 1.31], [6.769, 6.25, 5.042], [5.226, 8.03, 0.997], [1.101, 11.001, 1.493], [2.202, 4.45, 10.734], [3.649, 9.52, 7.523], [2.581, 7.106, 7.161], [5.258, 7.814, 9.1], [7.305, 1.41, 1.559], [6.364, 0.956, 10.464], [7.535, 6.597, 9.486], [7.635, 8.784, 4.692], [4.357, 4.122, 0.962], [1.367, 1.87, 0.495], [5.203, 5.177, 3.198], [4.471, 3.221, 9.977], [9.924, 2.756, 5.313], [8.906, 2.263, 10.688], [7.963, 10.932, 3.128], [11.228, 7.922, 8.29], [9.801, 5.688, 4.904], [5.562, 0.453, 3.414], [7.091, 9.068, 10.944], [3.348, 5.997, 4.938], [0.533, 5.393, 3.552], [2.874, 4.414, 7.909], [9.604, 8.022, 10.674], [8.475, 0.312, 8.812], [3.074, 9.431, 0.621], [1.255, 9.505, 6.811], [11.191, 0.873, 10.187], [2.954, 6.883, 0.005], [6.105, 10.535, 1.304], [4.503, 2.77, 3.243], [9.229, 0.371, 6.244], [7.682, 8.576, 2.025], [5.728, 5.262, 8.095], [10.196, 2.217, 7.905], [5.979, 8.231, 6.549], [1.053, 1.722, 3.173], [1.882, 2.12, 9.337], [5.307, 5.682, 10.605], [5.972, 10.655, 8.146], [3.03, 7.508, 2.478], [3.261, 0.799, 2.097]], "Si": [[11.321, 9.171, 7.312], [3.604, 7.961, 1.024], [11.359, 6.088, 4.817], [2.608, 8.617, 6.65], [10.33, 1.594, 6.369], [8.285, 9.361, 3.325], [5.182, 4.155, 11.109], [6.514, 9.01, 0.944], [4.128, 1.21, 3.413], [1.737, 5.814, 11.397], [6.173, 4.849, 4.447], [1.649, 1.0, 1.864], [6.397, 7.82, 5.064], [1.248, 1.213, 10.513], [4.117, 4.151, 2.543], [6.715, 0.107, 2.344], [5.945, 6.339, 9.278], [1.719, 10.198, 0.213]], "Ti": [[6.589, 0.73, 8.731], [8.856, 4.192, 5.255], [9.027, 10.487, 7.423], [11.302, 7.92, 10.122], [1.647, 1.934, 4.949], [2.363, 5.32, 6.379]]}}, "structure_relaxed_by_dft": {"cubic_cell_side_angstrom": 11.526, "positions_angstrom": {"B": [[10.496, 8.679, 4.773], [1.44, 5.154, 2.569]], "Ge": [[9.781, 1.459, 9.398], [3.612, 7.497, 4.129], [7.346, 2.015, 11.474], [6.353, 3.939, 7.184], [5.266, 9.069, 7.884], [2.873, 3.578, 9.389], [8.129, 8.217, 9.857]], "O": [[1.999, 3.542, 5.486], [5.453, 4.036, 5.681], [8.047, 4.215, 6.836], [2.875, 8.761, 5.066], [0.314, 1.143, 6.035], [6.686, 3.606, 11.447], [2.596, 4.479, 2.819], [8.221, 9.11, 8.343], [0.515, 6.381, 10.513], [9.867, 9.137, 3.66], [5.263, 8.069, 3.993], [0.568, 5.65, 6.2], [7.513, 3.999, 4.043], [10.215, 9.186, 6.076], [10.634, 10.5, 8.111], [2.046, 11.32, 10.593], [0.675, 9.176, 11.124], [11.457, 7.73, 4.706], [6.305, 2.308, 7.874], [3.253, 1.053, 4.733], [1.084, 5.527, 1.318], [6.793, 6.242, 5.05], [5.232, 8.018, 1.005], [1.124, 11.037, 1.509], [2.204, 4.48, 10.695], [3.646, 9.521, 7.537], [2.548, 7.112, 7.172], [5.279, 7.838, 9.128], [7.33, 1.365, 1.553], [6.356, 0.947, 10.467], [7.565, 6.615, 9.472], [7.64, 8.785, 4.73], [4.344, 4.191, 0.954], [1.367, 1.882, 0.479], [5.207, 5.208, 3.21], [4.493, 3.232, 10.001], [9.949, 2.769, 5.295], [8.904, 2.246, 10.692], [7.957, 10.921, 3.166], [11.25, 7.984, 8.335], [9.814, 5.712, 4.869], [5.563, 0.452, 3.418], [7.106, 9.066, 10.983], [3.335, 5.989, 4.954], [0.57, 5.433, 3.57], [2.945, 4.399, 7.89], [9.618, 8.048, 10.714], [8.463, 0.32, 8.802], [3.081, 9.439, 0.648], [1.249, 9.534, 6.823], [11.214, 0.886, 10.17], [2.953, 6.896, 11.526], [6.107, 10.52, 1.332], [4.569, 2.788, 3.206], [9.213, 0.385, 6.235], [7.684, 8.562, 2.055], [5.744, 5.292, 8.088], [10.192, 2.223, 7.893], [5.977, 8.185, 6.585], [1.058, 1.742, 3.172], [1.913, 2.12, 9.343], [5.353, 5.691, 10.612], [6.01, 10.67, 8.094], [3.044, 7.491, 2.488], [3.278, 0.854, 2.074]], "Si": [[11.328, 9.219, 7.335], [3.609, 7.96, 1.032], [11.381, 6.099, 4.831], [2.594, 8.63, 6.663], [10.33, 1.6, 6.358], [8.289, 9.35, 3.353], [5.199, 4.173, 11.132], [6.522, 8.997, 0.964], [4.146, 1.241, 3.4], [1.74, 5.821, 11.408], [6.181, 4.848, 4.45], [1.662, 1.03, 1.857], [6.408, 7.811, 5.093], [1.257, 1.217, 10.513], [4.136, 4.174, 2.539], [6.723, 0.083, 2.361], [5.97, 6.359, 9.281], [1.734, 10.219, 0.231]], "Ti": [[6.575, 0.734, 8.73], [8.876, 4.206, 5.229], [8.999, 10.516, 7.409], [11.317, 7.947, 10.165], [1.628, 1.937, 4.957], [2.353, 5.332, 6.397]]}}, "run_times": ["melt and quench on the learned potential PET-MAD-S 1.6, 6 runs (98 to 100 atoms): 3,845 to 8,193 s each on 4 vCPUs (AMD EPYC, Intel Xeon).", "r²SCAN+rVV10 relaxation in VASP, 6 runs (98 to 100 atoms): 469 to 1,693 s each on 16 vCPUs (AMD EPYC, Intel Xeon).", "r²SCAN response to a field in VASP, 4 runs (98 to 100 atoms): 1,046 to 2,487 s each on 16 vCPUs (AMD EPYC, Intel Xeon).", "r²SCAN+rVV10 force constants in VASP, 4 runs (98 to 100 atoms): 1,060 to 1,441 s each on 16 vCPUs (AMD EPYC, Intel Xeon).", "r²SCAN+rVV10 elastic constants in VASP, 6 runs (98 to 100 atoms): 1,755 to 2,724 s each on 16 vCPUs (AMD EPYC, Intel Xeon).", "HSE06 levels in VASP, 4 runs (98 to 100 atoms): 169 to 213 s each on 16 vCPUs (AMD EPYC, Intel Xeon).", "r²SCAN optical spectrum in VASP, 4 runs (98 to 100 atoms): 437 to 841 s each on 16 vCPUs (AMD EPYC, Intel Xeon).", "r²SCAN response to a field in VASP (again, by damped steps, as the Born charges had missed their sum rule) (98 atoms): 3,148 s on 16 vCPUs (AMD EPYC)."]}